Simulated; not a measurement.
{"formula": "Ge2TeSe", "space_group": "Pmc2_1", "property": "lattice thermal conductivity", "of": {"temperature_K": 600}, "method": {"name": "the phonons' Boltzmann equation with three-phonon, four-phonon and isotope scattering, and wave-like tunnelling between branches, on forces from r²SCAN+rVV10", "program": "The DFT code, phono3py 4.13 and FourPhonon 1.3, with our own scripts for the force constants", "known_error": "In our tests near 300 K, some in PBEsol, crystals that were too anharmonic for this method or had imaginary modes came out at 0.3 to 4 times the measured value."}, "notes": ["Te and Se are ordered here on sites with like surroundings, over which a real sample may mix them at random. The conductivity is the ordered model's. Scattering by disorder is left out, so the disordered alloy's may be several times lower, above all where it mixes unlike masses.", "An element's sites are numbered in the order in which the structure lists them.", "Wavevectors q are in the reciprocal axes of the conventional cell.", "The values leave out spin–orbit coupling."], "caution": "Some of these results are doubtful; see the notes after them.", "values": {"conductivity_W_per_m_K": null}, "structure": {"cell": {"a": 4.072, "b": 4.213, "c": 11.829}, "sites": [["Ge", "2a", 0, 0.0604, 0], ["Ge", "2b", 0.5, 0.4622, 0.2355], ["Te", "2a", 0, 0.0589, 0.7636], ["Se", "2b", 0.5, 0.4644, 0.0196]], "relaxed_in": "r²SCAN+rVV10", "starting_structure": "a calculated one from the Alexandria database"}, "ground_state": {"method": "r²SCAN+rVV10", "program": "dft", "energy_above_hull_meV_per_atom": 66, "magnetic_order": "none"}, "notes_on_the_results": {"notes": ["The conductivity isn't settled, since in displacements as large as thermal motion's at 600 K the cubic forces are 32.3% of the harmonic ones, and we trust force constants of the lattice at rest only up to 30%. The fitted force constants give no imaginary phonon.", "Its phonons' widths are on average 8.4% of their frequencies, where we trust this perturbation theory only up to 8%. The solution itself came to 1.01 W/(m K), as a mean over directions. That and the figures below may be far off, and count as no values. In our tests, crystals that were too anharmonic mostly came out at 0.4 to 0.9 times their measured conductivities, but CuI at 4 times. The force constants were fitted to the forces in 178 randomly displaced supercells, with Born charges found by perturbation theory with r²SCAN.", "By direction, the solution came to 1.44 W/(m K) along a, 1.01 along b and 0.57 along c.", "The heat capacity is 1.62 MJ/(m³ K). In displacements as large as classical thermal motion's, the cubic forces are 32% of the harmonic ones. The strongest bonds set that figure, which says little of a loosely held atom. Over all the modes, most of which carry little heat, the phonons' widths are on average 8.4% of their frequencies. Four-phonon collisions make 19% of the scattering of those that carry the heat.", "Half of the heat is carried by phonons below 58 cm⁻¹, and nine tenths below 117, in a spectrum that reaches 203. Half is carried by free paths of over 2.8 nm, in modes that hold 6.4% of the heat capacity. Half is carried by phonons that are faster than 1.6 km/s, and half by those that live longer than 1.6 ps. These medians follow whichever modes still carry the heat, so more scattering can raise them. Those figures are of the mean over directions. In the worst one, half of the heat is carried by modes that hold 1.4% of the heat capacity, and the carriers' velocities have a median component that way of 1.2 km/s, and their lifetimes a median of 2.2 ps. In the best, those are 4.0%, 1.5 km/s and 1.6 ps.", "By frequency, in steps of 20 cm⁻¹ from zero, the shares of the heat are 8, 20, 24, 19, 12, 8, 4 and 2%, with 3% above 160. By branch, counted from the lowest at each wavevector, the first 6 carry 19, 13, 11, 8, 6 and 3%, and the other 18 together 39%.", "These are the 8 modes with the largest shares of the heat on this mesh of 1,275 wavevectors, each with its number of equivalent wavevectors, its frequency, speed and lifetime, and their joint share: branch 1 at q = (0, 1/15, 0), ×2, 8 cm⁻¹, 1.6 km/s, 58 ps, 1.1%; branch 3 at q = (1/17, 0, 0), ×2, 18 cm⁻¹, 3.7 km/s, 10 ps, 1.0%; branch 4 at q = (1/17, 1/15, 1/5), ×8, 31 cm⁻¹, 3.5 km/s, 2.5 ps, 0.8%; branch 3 at q = (0, 1/15, 1/5), ×4, 23 cm⁻¹, 3.1 km/s, 5.3 ps, 0.7%; branch 1 at q = (1/17, 0, 0), ×2, 8 cm⁻¹, 1.6 km/s, 37 ps, 0.7%; branch 2 at q = (2/17, 1/15, 1/5), ×8, 26 cm⁻¹, 2.6 km/s, 4.5 ps, 0.6%; branch 2 at q = (1/17, 1/15, 1/5), ×8, 22 cm⁻¹, 2.5 km/s, 3.8 ps, 0.6%; branch 1 at q = (1/17, 1/15, 0), ×4, 11 cm⁻¹, 1.5 km/s, 16 ps, 0.5%. The modes nearest Γ also stand for the longer waves that the mesh misses, so their shares, and those of the lowest frequencies, depend on the mesh. The four-phonon rates are sampled at random, so the lifetime and share of a mode that is scattered mostly that way can be far off.", "It would be 26% higher without four-phonon scattering, 1% higher with one isotope of each element, and 6% lower by relaxation times, which treat every collision as resisting the flow. Tunnelling between modes gives 21% of it, or 0.21 W/(m K), which is left out of the shares of the heat above. Our own correction for the longest sound waves, which phono3py's mesh samples poorly, gives 3% of the conductivity. In grains of 100 nm, whose walls scatter every phonon, it is 0.97 W/(m K), or 96% as much. Of the heat in those grains, tunnelling aside, half is carried below 59 cm⁻¹ and nine tenths below 119, and the lowest three branches carry 41%. With the bulk crystal's tunnelling, the conductivity within such a grain is 1.38 W/(m K) along a, 0.97 along b and 0.56 along c. Tunnelling isn't calculated again for the mean values without four-phonon scattering, with one isotope of each element and in grains, but is held at 0.21 W/(m K).", "By the fitted force constants, the lowest optical mode at Γ is 24 cm⁻¹, moving the atoms mostly along b, with 54% of its kinetic energy on Ge (37% on Ge2 and 17% on Ge1), 28% on Se and 18% on Te; and the lowest mode of the waves that double the cell, at q = (0, 0, 1/2), is 15 cm⁻¹, moving the atoms mostly along b, with 47% of its kinetic energy on Ge (27% on Ge2 and 20% on Ge1), 28% on Te and 25% on Se. Under 40 cm⁻¹ the fit can be off by tens of cm⁻¹, and can hide a weak instability.", "At 600 K its phonons are strongly damped. Heat then also shifts their frequencies, which is left out, and can change the value by a third or more.", "A separate calculation of its harmonic spectrum, by frozen waves, found no imaginary mode at its own wavevectors.", "The remaining notes are on the crystal's structure and ground state.", "In r²SCAN+rVV10, a gap as narrow as this crystal's is often half the real one, or less."]}, "run_times": {"this_property": ["Drawing of randomly displaced supercells: 2 s on 4 vCPUs (AMD EPYC).", "r²SCAN+rVV10 single point, 182 runs: from 17 s (24 atoms, 30 k-points) to 2.5 min (40 atoms, 54 k-points) on 16 vCPUs, summing to 2.8 h.", "r²SCAN DFPT permittivity and Born charges with their ground state (8 atoms, 196 k-points, 2,166-point k-mesh for the density and further k-points of its own for the field's response): 2.2 min on 16 vCPUs (AMD EPYC).", "phono3py and FourPhonon, phonon Boltzmann transport with three-phonon scattering and randomly sampled four-phonon processes, after a fit of force constants to given forces (8 atoms, 1,275 three-phonon q-points): 3.6 min on 16 vCPUs (AMD EPYC).", "Together these used 46 vCPU-hours."]}}